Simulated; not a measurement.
{"reaction": "[Cd(C₄H₅O₆)(H₂O)₆]⁺ ⇌ [Cd(C₄H₄O₆)(H₂O)₅] + H₂O + H⁺", "what": "Loss of a proton from Cd(II) with 1 × L-tartrate, at a net charge of +1", "ligand": {"name": "L-tartrate", "as_a_neutral_molecule": "C₄H₆O₆", "SMILES_without_its_movable_protons,_and_with_its_donors_numbered": "[O-:2]C(=[O:3])[C@H]([O-:1])[C@@H]([O-:6])C([O-:4])=[O:5]"}, "about": "An equilibrium in water at 25 °C and infinite dilution, of the sort that decides what wet etches, cleans and polishes dissolve and keep in solution. A complex here has one central atom, and is given in its lowest form found, with whatever number of bound waters that has. Ions and ligands are crossed to fill series, so many of these species would really precipitate, polymerise or react further, or form too slowly to be seen, and none of that is considered.", "series": ["Loss of a proton from M(II) with 1 × L-tartrate, at a net charge of +1", "Loss of a proton from Cd(II) with 1 × L, at a net charge of +1", "Loss of a proton from Cd(II) with n × L-tartrate, at a net charge of +3 − 2n", "Loss of a proton from Cd(II) with 1 × L-tartrate, at a net charge of q"], "method": {"solvent": "There are two models of the water, both inside a continuum. The fuller one gives each solute 12 explicit outer waters, beyond any that are bound to its centre. The other has no outer waters. The continuum has no hydrogen bonds, and hydrates small or highly charged ions too weakly, so without outer waters a reaction that neutralises charge is often too favourable by many powers of ten.", "structures": "The learned potential OrbMol-v2, with a cheap continuum and corrections from DFT, searched the number of bound waters, the donors, the protons' places, the shape and the conformation. The lowest forms were then relaxed in B3LYP-D4 by PySCF, in C-PCM water with SMD's radii, with def2-SVP on H to F, def2-TZVP on heavier atoms (less the main groups' f functions), and diffuse functions on N, chalcogens and halogens. They were ranked by their free energy in ωB97M-V, the main method, less 8 kJ/mol for each bound water, which is our estimate of its gain from outer waters. The lowest was given outer waters, as were any close second and any likely form with one or two more bound waters, which may last only among outer ones. The lowest of those was then taken, by that method and the potential's vibrations, or by DFT's own where those were in doubt. It's used in every method. The model with no outer waters uses the form from which that cluster was begun, which needn't be its own lowest. Except under its clusters, a species is described below as it is with no outer waters.", "outer_waters": "The learned potential searched about 250 arrangements of the outer waters on that form, and B3LYP-D4 relaxed the whole of the likeliest cluster in which the solute keeps its protons and ligands. Its vibrations are from one-sided differences of DFT's forces, less the potential's estimate of their anharmonic error. A solute X has the chemical potential of X(H₂O)₁₂, less that of (H₂O)₁₂ at a twelfth of the liquid's concentration. One minimum so stands for the liquid's many arrangements. Bound waters may come off as it relaxes, which leaves more than 12 outer ones, and those further ones are subtracted at water's own chemical potential. The solute's conformation isn't searched again among the waters, so it may keep an inner hydrogen bond that they would really open. A free ligand, or an ion with only water's ligands, usually has the mean of two or three independent searches. Any CCSD(T) value with outer waters is ωB97M-V's, plus what CCSD(T) changes in the reaction without them, in which each proton is for this counted as H₃O⁺ less H₂O. There is none if a species has another form among the waters.", "free_energies": "All methods share the terms for nuclear motion: a rigid rotor with B3LYP-D4's unscaled harmonic vibrations, from differences of its forces, with Grimme's free-rotor entropy for modes under about 100 cm⁻¹. Small imaginary wavenumbers, which waters' nearly free turns often give, count as real. The terms include the spin's multiplicity and the symmetry number, which for a complex and its clusters is that of its donors on the nearest ideal polyhedron, halved if it's chiral and its ligand isn't. A linear complex has the whole molecule's, if that is larger. Other forms, conformers and orbital degeneracy aren't counted. Solutes are at 1 mol/L, and water is the pure liquid.", "further_searches": "DFT also relaxed a form of [Cd(C₄H₄O₆)(H₂O)₅] that was taken from a like ion or from a second search, and compared it with outer waters.", "energies": "Final energies are single points by PySCF, in the def2-TZVPD basis with density fitting, in SMD's continuum of water at 25 °C, with SMD18's radii for Br and I and at least 2 Å for each metal. Elements past Kr have def2's scalar-relativistic core potentials, and there is no other relativity, no spin–orbit coupling and no counterpoise correction. The second continuum is C-PCM, with 1.2 times the van der Waals radii (1.32 Å for H, and at least 2.4 Å for metals) and no surface tensions. The values in a vacuum are on the same structures. There most ions with two or more negative charges don't bind their last electrons, which only the basis holds in.", "water": "With outer waters, a water molecule's chemical potential is the step from (H₂O)₁₂ to (H₂O)₁₃, by the means of about 16 searches of each. Without them, it's that of one molecule in the continuum, at 55.34 mol/L.", "protons": "With outer waters, the proton's chemical potential is calculated, as the step from (H₂O)₁₂ to H⁺(H₂O)₁₂. Without them it isn't calculated: its hydration free energy is −1112.5 kJ/mol, which Tissandier and colleagues derived from measurements (as given by Kelly, Cramer and Truhlar, J. Phys. Chem. B 111, 408).", "properties": "Charges, spins and Wiberg's bond orders are of ωB97M-V's orbitals in SMD, in intrinsic atomic orbitals that are built on the free atoms' Hartree–Fock orbitals. The frontier levels are that calculation's too, where the lowest empty one is often a diffuse state, and the dipole is about the centre of mass.", "tests": "Of 464 species that were searched again with twice the starts, 13 came out over 14 kJ/mol lower with outer waters, which is 2.5 powers of ten in a constant, and 13 as much higher. The largest fall was 25 kJ/mol. Of 925 searches of outer waters on ions that had several, 1 ended over 25 kJ/mol above their middle one, or the lower of two. Such a stray is left out, but wouldn't be noticed in a complex with a ligand, which nearly always has only one. In 189 reactions with no outer waters, ωB97M-V/def2-QZVPPD was 2.9 kJ/mol from the main method on average (4.2% of their free energies' mean size). In 189 reactions with no outer waters, ωB97M-V by Psi4 was 0.9 kJ/mol from the main method on average (1.3% of their free energies' mean size).", "runs": "The runs below include those on rival forms, whose warnings needn't apply to the forms that are used."}, "results": [{"model": "with 12 outer waters", "equation": "[Cd(C₄H₅O₆)(H₂O)₆]⁺ ⇌ [Cd(C₄H₄O₆)(H₂O)₅] + H₂O + H⁺", "known_error": "Against 183 pKa values of complexes and oxoacids that were measured, or follow from measured constants, ωB97M-V's values with 12 outer waters were 1.6 powers of ten off on average (26% of their mean size), with a mean error of −0.3. The other methods' average misses were: PBE0-D3(BJ) 2.2, r²SCAN-D4 2.6, CCSD(T) 2.1 (on 81). Between like-charged cases that differ only in the ion or the ligand, the 1548 changes were off by 55% of their measured mean size, and 90% of the 1221 of a power of ten or more had the right sign. Within one oxidation state, the 563 changes were off by 80% of their measured mean size, and 85% of the 362 of a power of ten or more had the right sign. The check of ωB97M-V, whose marks were 2 powers of ten, 50% and 85%, was missed. For the 50 with this case's charges, the mean error was −0.1, with a standard deviation of 2.5. For the 7 with this ion, the mean error was −0.4, with a standard deviation of 1.8. For the 9 with this ligand, the mean error was −1.7, with a standard deviation of 3.1.", "scatter": "Independent searches of one solute's outer waters scatter by about 6 kJ/mol, which here is a standard deviation of about 1.4 in the value.", "pKa": {"ωB97M-V": 2.6, "PBE0-D3(BJ)": 0.9, "r²SCAN-D4": 1.1}, "agreement": "The 3 methods agree in sign, and span 1.7, or 65% of ωB97M-V's value. They share the structures and the model of the water, whose errors aren't in that spread."}, {"model": "with no outer waters", "equation": "[Cd(C₄H₅O₆)(H₂O)₆]⁺ ⇌ [Cd(C₄H₄O₆)(H₂O)₅] + H₂O + H⁺", "known_error": "Against 184 pKa values of complexes and oxoacids that were measured, or follow from measured constants, ωB97M-V's values with no outer waters were 3.7 powers of ten off on average (61% of their mean size), with a mean error of −1.6. The other methods' average misses were: PBE0-D3(BJ) 3.7, r²SCAN-D4 3.6, LC-ωPBE-D3(BJ) 3.8, CCSD(T) 4.3 (on 98). Between like-charged cases that differ only in the ion or the ligand, the 1583 changes were off by 91% of their measured mean size, and 87% of the 1256 of a power of ten or more had the right sign. Within one oxidation state, the 564 changes were off by 118% of their measured mean size, and 85% of the 363 of a power of ten or more had the right sign. The check of ωB97M-V, whose marks were 2 powers of ten, 50% and 85%, was missed. For the 50 with this case's charges, the mean error was −2.6, with a standard deviation of 3.1. For the 7 with this ion, the mean error was +0.0, with a standard deviation of 1.5. For the 9 with this ligand, the mean error was −3.4, with a standard deviation of 1.5.", "pKa": {"ωB97M-V": -1.2, "PBE0-D3(BJ)": 1.5, "r²SCAN-D4": 0.6, "LC-ωPBE-D3(BJ)": 0.4}, "agreement": "The 4 methods differ in sign, and span 2.7, or 225% of ωB97M-V's value. They share the structures and the model of the water, whose errors aren't in that spread.", "in_another_continuum": {"ωB97M-V in C-PCM": 0.8}}], "free_energy's_parts_kJ_per_mol": {"ωB97M-V energy in a vacuum": 1191.6, "ωB97M-V SMD solvation": -4.5, "the protons' cited hydration": -1112.5, "B3LYP-D4 nuclear motion, with spin and symmetry": -81.2, "total with no outer waters": -6.6, "ωB97M-V change to the model with outer waters": 21.7, "total with 12 outer waters": 15.0}, "species": [{"species": "[Cd(C₄H₅O₆)(H₂O)₆]⁺", "spin": "singlet", "coordination_number": 7, "shape": "capped trigonal prismatic", "opposite_each_other": ["H₂O and H₂O", "H₂O and carboxyl O of C₄H₅O₆"], "bonds_to_the_centre": [{"donor": "carboxyl O of C₄H₅O₆", "B3LYP-D4_lengths_Å": [2.293], "ωB97M-V_bond_orders": [0.12]}, {"donor": "H₂O", "B3LYP-D4_lengths_Å": [2.381, 2.388, 2.399, 2.415, 2.457, 2.476], "ωB97M-V_bond_orders": [0.1, 0.1, 0.09, 0.08, 0.08, 0.08]}], "ωB97M-V_charges_e": {"Cd": 1.59, "C₄H₅O₆": -0.71, "H₂O, on average": 0.02}, "the_ligands'_movable_protons_are_on": {"alcohol O": 2, "carboxyl O": 1}, "most_positive_proton": {"on": "O", "ωB97M-V_charge_e": 0.434, "B3LYP-D4_bond_length_Å": 0.978}, "ωB97M-V_levels_eV": {"highest filled": -10.214, "lowest empty": 0.392}, "ωB97M-V_dipole_D": 14.78, "ωB97M-V_SMD_solvation_energy_kJ_per_mol": -372.0, "B3LYP-D4_zero_point_energy_kJ_per_mol": 655.1, "symmetry_number": 1, "searched": {"relaxations by the learned potential": 264, "constitutions ranked by DFT": 32, "forms that DFT began to relax": 9}, "other_forms": [{"form": "[Cd(C₄H₅O₆)(H₂O)₅]⁺", "spin": "singlet", "shape": "octahedral", "donors": {"carboxyl O of C₄H₅O₆": 1, "H₂O": 5}, "the_ligands'_movable_protons_are_on": {"carboxyl O": 1, "alcohol O": 2}, "free_energy_above_it_with_no_outer_waters_kJ_per_mol": {"ωB97M-V": -14.8, "PBE0-D3(BJ)": -21.4, "r²SCAN-D4": -14.9, "LC-ωPBE-D3(BJ)": -22.6}}, {"form": "[Cd(C₄H₅O₆)(H₂O)₄]⁺", "spin": "singlet", "shape": "octahedral", "donors": {"carboxyl O of C₄H₅O₆": 2, "H₂O": 4}, "the_ligands'_movable_protons_are_on": {"alcohol O": 2, "carboxyl O": 1}, "free_energy_above_it_with_no_outer_waters_kJ_per_mol": {"ωB97M-V": -14.5, "PBE0-D3(BJ)": -18.6, "r²SCAN-D4": -9.1, "LC-ωPBE-D3(BJ)": -24.7}}], "B3LYP-D4_harmonic_wavenumbers_cm⁻¹": "46i 20 24 36 53 64 66 71 80 92 97 103 110 114 130 140 148 152 155 170 180 188 193 200 221 231 249 258 280 290 296 305 312 349 370 381 384 398 400 403 415 455 463 480 486 505 508 550 582 595 658 670 702 727 745 816 831 882 960 1032 1102 1123 1180 1188 1250 1272 1314 1365 1370 1429 1464 1560 1566 1579 1588 1590 1596 1617 1746 3086 3099 3266 3477 3569 3669 3680 3745 3752 3754 3775 3808 3812 3814 3827 3828 3834", "B3LYP-D4_atoms_Å": "Cd 0.000 0.000 0.000; O -0.723 -2.039 0.761; C -0.019 -3.087 0.793; O 1.211 -3.155 1.036; C -0.729 -4.409 0.455; O -0.013 -5.510 0.955; C -0.951 -4.546 -1.086; O -1.892 -3.581 -1.499; C 0.354 -4.408 -1.870; O 0.690 -3.401 -2.468; O 1.089 -5.510 -1.830; H -1.736 -4.400 0.897; H -1.335 -5.565 -1.248; O -1.594 -0.812 -1.711; O 1.329 -0.748 -1.829; O -0.319 0.768 2.267; O 1.180 2.031 -0.429; O -1.857 1.511 -0.150; O 2.051 -0.610 1.208; H 1.829 2.199 0.274; H -2.356 1.171 -0.910; H 1.893 -1.592 1.202; H 1.080 -1.672 -2.045; H -0.579 1.702 2.322; H -1.251 -0.652 -2.604; H 0.911 -5.217 1.067; H -2.280 -3.851 -2.346; H 0.552 0.721 2.694; H -1.582 2.407 -0.402; H 1.708 1.954 -1.240; H -1.629 -1.792 -1.621; H 2.269 -0.786 -1.591; H 2.850 -0.471 0.677; H 1.933 -5.369 -2.303", "forms_compared_with_outer_waters": {"about": "Each is from its own search, and as DFT left it. Their free energies are by ωB97M-V and the learned potential's vibrations, and are unsure by about 10 kJ/mol. ", "forms": [{"form": "[Cd(C₄H₅O₆)(H₂O)₆]⁺", "spin": "singlet", "shape": "capped trigonal prismatic", "donors": {"carboxyl O of C₄H₅O₆": 1, "H₂O": 6}, "the_ligands'_movable_protons_are_on": {"alcohol O": 2, "carboxyl O": 1}, "free_energy_kJ_per_mol": 0}, {"form": "[Cd(C₄H₅O₆)(H₂O)₅]⁺", "spin": "singlet", "shape": "octahedral", "donors": {"carboxyl O of C₄H₅O₆": 1, "H₂O": 5}, "the_ligands'_movable_protons_are_on": {"carboxyl O": 1, "alcohol O": 2}, "free_energy_kJ_per_mol": 15}]}, "its_clusters_with_outer_waters": [{"hydrogen_bonds_given_to_the_outer_waters": 11, "hydrogen_bonds_taken_from_them": 5, "ωB97M-V_charge_on_them_e": 0.45, "B3LYP-D4_bonds_to_the_centre_Å": {"carboxyl O of C₄H₅O₆": [2.397], "H₂O": [2.315, 2.335, 2.404, 2.435, 2.484, 2.486]}, "ωB97M-V_chemical_potential_less_that_with_no_outer_waters_kJ_per_mol": -29.0}], "the_first_cluster's_B3LYP-D4_atoms_Å": "Cd 0.000 0.000 0.000; O -0.588 -2.255 0.563; C 0.224 -3.212 0.546; O 1.426 -3.172 0.936; C -0.277 -4.556 -0.011; O 0.435 -5.636 0.550; C -0.212 -4.594 -1.572; O -1.066 -3.610 -2.093; C 1.223 -4.428 -2.069; O 1.694 -3.343 -2.409; O 1.906 -5.542 -2.078; H -1.341 -4.665 0.244; H -0.545 -5.604 -1.865; O -1.265 -0.891 -1.840; O 1.684 -0.804 -1.371; O -1.397 0.742 1.718; O 1.500 1.917 -0.048; O -1.220 1.877 -1.082; O 1.558 -0.617 1.834; H 2.356 1.669 0.375; H -2.150 1.570 -1.150; H 1.692 -1.562 1.570; H 1.587 -1.728 -1.679; H -1.206 1.705 1.759; H -0.858 -0.490 -2.645; H 1.315 -5.301 0.799; H -1.137 -3.711 -3.080; H -1.069 0.370 2.575; H -1.219 2.588 -0.414; H 1.696 2.026 -1.010; H -1.113 -1.865 -1.891; H 2.603 -0.723 -1.046; H 2.416 -0.149 1.722; H 2.905 -5.365 -2.239; O -0.471 3.320 1.223; H 0.391 3.011 0.858; H -0.313 4.186 1.627; O 4.415 -4.989 -2.232; H 4.392 -4.407 -1.429; H 4.976 -5.742 -1.992; O 4.497 -0.726 -0.836; H 4.498 -0.511 -1.798; H 4.428 -1.698 -0.711; O 3.738 0.893 1.140; H 4.466 1.303 1.629; H 4.141 0.334 0.425; O 0.055 0.329 -3.924; H 0.474 -0.465 -4.342; H -0.489 0.732 -4.618; O 4.026 -3.356 -0.086; H 3.087 -3.362 0.213; H 4.546 -3.554 0.708; O -3.590 0.415 -1.299; H -4.140 0.528 -2.088; H -2.879 -0.216 -1.565; O -1.121 -3.740 -4.776; H -0.386 -3.110 -4.955; H -1.912 -3.329 -5.158; O -0.204 -0.432 3.880; H 0.572 -0.508 3.272; H 0.077 0.171 4.584; O 2.002 1.928 -2.782; H 2.016 2.782 -3.239; H 1.273 1.413 -3.210; O 4.211 0.289 -3.378; H 3.880 -0.344 -4.034; H 3.444 0.882 -3.195; O 1.080 -2.042 -4.810; H 1.779 -2.118 -5.477; H 1.429 -2.479 -4.005"}, {"species": "[Cd(C₄H₄O₆)(H₂O)₅]", "spin": "singlet", "coordination_number": 7, "shape": "capped trigonal prismatic", "opposite_each_other": ["H₂O and H₂O", "H₂O and H₂O"], "bonds_to_the_centre": [{"donor": "carboxyl O of C₄H₄O₆", "B3LYP-D4_lengths_Å": [2.354], "ωB97M-V_bond_orders": [0.11]}, {"donor": "alcohol OH of C₄H₄O₆", "B3LYP-D4_lengths_Å": [2.4], "ωB97M-V_bond_orders": [0.08]}, {"donor": "H₂O", "B3LYP-D4_lengths_Å": [2.361, 2.375, 2.402, 2.402, 2.423], "ωB97M-V_bond_orders": [0.1, 0.1, 0.09, 0.09, 0.08]}], "ωB97M-V_charges_e": {"Cd": 1.59, "C₄H₄O₆": -1.75, "H₂O, on average": 0.03}, "the_ligands'_movable_protons_are_on": {"alcohol O, bound to the centre": 1, "alcohol O": 1}, "most_positive_proton": {"on": "O", "ωB97M-V_charge_e": 0.429, "B3LYP-D4_bond_length_Å": 0.971}, "ωB97M-V_levels_eV": {"highest filled": -9.775, "lowest empty": 0.422}, "ωB97M-V_dipole_D": 26.69, "ωB97M-V_SMD_solvation_energy_kJ_per_mol": -345.7, "B3LYP-D4_zero_point_energy_kJ_per_mol": 557.9, "symmetry_number": 1, "searched": {"relaxations by the learned potential": 792, "constitutions ranked by DFT": 90, "forms that DFT began to relax": 17}, "other_forms": [{"form": "[Cd(C₄H₄O₆)(H₂O)₃]", "spin": "singlet", "shape": "octahedral", "donors": {"carboxyl O of C₄H₄O₆": 2, "alcohol OH of C₄H₄O₆": 1, "H₂O": 3}, "the_ligands'_movable_protons_are_on": {"alcohol O, bound to the centre": 1, "alcohol O": 1}, "free_energy_above_it_with_no_outer_waters_kJ_per_mol": {"ωB97M-V": -14.8, "PBE0-D3(BJ)": -18.3, "r²SCAN-D4": -8.0, "LC-ωPBE-D3(BJ)": -24.0}}, {"form": "[Cd(C₄H₄O₆)(H₂O)₄]", "spin": "singlet", "shape": "capped octahedral", "donors": {"carboxyl O of C₄H₄O₆": 1, "alcohol OH of C₄H₄O₆": 2, "H₂O": 4}, "the_ligands'_movable_protons_are_on": {"alcohol O, bound to the centre": 2}, "free_energy_above_it_with_no_outer_waters_kJ_per_mol": {"ωB97M-V": -6.0, "PBE0-D3(BJ)": -6.0, "r²SCAN-D4": -2.8, "LC-ωPBE-D3(BJ)": -9.5}}, {"form": "[Cd(C₄H₄O₆)(H₂O)₄]", "spin": "singlet", "shape": "octahedral", "donors": {"carboxyl O of C₄H₄O₆": 2, "H₂O": 4}, "the_ligands'_movable_protons_are_on": {"alcohol O": 2}, "free_energy_above_it_with_no_outer_waters_kJ_per_mol": {"ωB97M-V": -11.5, "PBE0-D3(BJ)": -15.1, "r²SCAN-D4": -11.1, "LC-ωPBE-D3(BJ)": -13.7}}], "B3LYP-D4_harmonic_wavenumbers_cm⁻¹": "25 41 45 64 69 71 77 79 91 95 99 101 111 121 125 136 145 162 166 183 195 213 222 248 262 267 279 311 330 334 376 387 390 392 397 461 476 479 484 489 505 533 567 615 645 707 747 771 800 856 878 910 982 1073 1118 1177 1216 1294 1328 1364 1366 1407 1442 1562 1576 1577 1598 1608 1621 1630 3079 3094 3436 3471 3577 3753 3755 3757 3772 3800 3807 3830 3834 3834", "B3LYP-D4_atoms_Å": "Cd 0.000 0.000 0.000; O 1.526 -1.777 0.226; C 1.129 -2.975 0.092; O 1.748 -3.991 0.469; C -0.243 -3.191 -0.574; O -0.602 -1.975 -1.224; C -1.282 -3.650 0.472; O -1.226 -2.883 1.669; C -2.706 -3.559 -0.130; O -3.442 -2.648 0.353; O -3.003 -4.350 -1.049; H -0.140 -3.993 -1.321; H -1.067 -4.705 0.706; O 2.159 1.053 0.011; O -2.399 -0.044 0.116; O -0.056 -0.467 2.328; O -0.084 0.883 -2.188; O -0.491 2.285 0.640; H -1.396 -2.082 -1.770; H -2.114 -2.475 1.737; H 2.211 1.797 0.633; H 2.796 0.400 0.344; H -2.766 -0.954 0.217; H -2.723 0.448 0.886; H -0.777 0.008 2.771; H -0.372 -1.397 2.245; H -0.007 1.851 -2.181; H -0.937 0.702 -2.615; H -1.430 2.486 0.500; H -0.352 2.416 1.592", "forms_compared_with_outer_waters": {"about": "Each is from its own search, and as DFT left it. Their free energies are by ωB97M-V and the learned potential's vibrations, and are unsure by about 10 kJ/mol. ", "forms": [{"form": "[Cd(C₄H₄O₆)(H₂O)₅]", "spin": "singlet", "shape": "capped trigonal prismatic", "donors": {"carboxyl O of C₄H₄O₆": 1, "alcohol OH of C₄H₄O₆": 1, "H₂O": 5}, "the_ligands'_movable_protons_are_on": {"alcohol O, bound to the centre": 1, "alcohol O": 1}, "free_energy_kJ_per_mol": 0}, {"form": "[Cd(C₄H₄O₆)(H₂O)₃]", "spin": "singlet", "shape": "octahedral", "donors": {"carboxyl O of C₄H₄O₆": 2, "alcohol OH of C₄H₄O₆": 1, "H₂O": 3}, "the_ligands'_movable_protons_are_on": {"alcohol O, bound to the centre": 1, "alcohol O": 1}, "free_energy_kJ_per_mol": 8}, {"form": "[Cd(C₄H₄O₆)(H₂O)₄]", "spin": "singlet", "shape": "octahedral", "donors": {"carboxyl O of C₄H₄O₆": 2, "H₂O": 4}, "the_ligands'_movable_protons_are_on": {"alcohol O": 2}, "free_energy_kJ_per_mol": 17}]}, "its_clusters_with_outer_waters": [{"hydrogen_bonds_given_to_the_outer_waters": 9, "hydrogen_bonds_taken_from_them": 6, "ωB97M-V_charge_on_them_e": 0.11, "B3LYP-D4_bonds_to_the_centre_Å": {"alcohol OH of C₄H₄O₆": [2.383], "carboxyl O of C₄H₄O₆": [2.399], "H₂O": [2.341, 2.378, 2.392, 2.441, 2.462]}, "ωB97M-V_chemical_potential_less_that_with_no_outer_waters_kJ_per_mol": -23.4}], "the_first_cluster's_B3LYP-D4_atoms_Å": "Cd 0.000 0.000 0.000; O 1.425 -1.860 0.513; C 0.949 -3.029 0.682; O 1.570 -3.998 1.158; C -0.524 -3.233 0.283; O -0.941 -2.132 -0.497; C -1.374 -3.424 1.565; O -1.078 -2.443 2.555; C -2.874 -3.346 1.222; O -3.450 -2.281 1.600; O -3.398 -4.288 0.591; H -0.593 -4.163 -0.303; H -1.153 -4.425 1.967; O 2.155 0.882 -0.550; O -2.440 0.043 0.320; O 0.080 0.061 2.376; O -0.385 0.684 -2.205; O -0.393 2.340 0.572; H -1.686 -2.350 -1.125; H -1.919 -1.952 2.664; H 2.224 1.751 -0.106; H 2.851 0.339 -0.116; H -2.709 -0.811 0.719; H -2.948 0.711 0.823; H -0.657 0.641 2.674; H -0.194 -0.864 2.563; H -0.272 1.665 -2.205; H -1.343 0.550 -2.398; H -0.657 2.861 -0.215; H -1.074 2.415 1.275; O -1.916 1.973 2.850; H -2.854 1.852 2.576; H -1.930 2.582 3.604; O -3.875 3.125 -0.709; H -3.927 4.089 -0.618; H -2.938 2.949 -0.894; O -5.286 -3.191 -1.056; H -5.553 -2.366 -0.612; H -4.733 -3.656 -0.381; O 3.764 -0.761 1.009; H 4.562 -1.267 0.797; H 2.989 -1.373 0.881; O -2.866 -2.515 -2.308; H -2.997 -1.562 -2.504; H -3.729 -2.787 -1.917; O 2.117 3.188 1.211; H 1.158 2.980 1.106; H 2.437 2.509 1.853; O 2.258 4.375 -1.311; H 2.385 3.976 -0.422; H 2.945 3.974 -1.865; O -5.600 -0.804 0.849; H -6.391 -1.033 1.360; H -4.895 -1.419 1.171; O -4.367 1.643 1.592; H -4.340 2.213 0.789; H -4.911 0.856 1.360; O 2.675 1.030 2.885; H 1.763 0.675 2.806; H 3.203 0.425 2.323; O -0.239 3.430 -1.924; H 0.663 3.816 -1.783; H -0.701 4.030 -2.528; O -3.074 0.233 -2.296; H -3.743 0.898 -2.515; H -3.003 0.216 -1.307"}], "run_times": ["a search by a learned potential (OrbMol-v2, with a cheap continuum), with single points and forces by B3LYP-D4 in C-PCM water in PySCF, 3 runs (30 to 34 atoms): 603 to 1,476 s each on 16 vCPUs (AMD EPYC).", "relaxation of the likeliest forms by B3LYP-D4 in C-PCM water, in PySCF, 4 runs (27 to 34 atoms): 95 to 1,662 s each on 16 vCPUs (AMD EPYC, Intel Xeon).", "a search by a learned potential (OrbMol-v2, with a cheap continuum), with single points by B3LYP-D4 in C-PCM water in PySCF (3 atoms): 18 s on 8 vCPUs (AMD EPYC).", "relaxation of the likeliest forms by B3LYP-D4 in C-PCM water, in PySCF (3 atoms): 17 s on 4 vCPUs (AMD EPYC).", "vibrations by B3LYP-D4 in C-PCM water, in PySCF (3 atoms): 5 s on 4 vCPUs (AMD EPYC).", "def2-TZVPD single points in PySCF, in four functionals in SMD water, and in ωB97M-V also in C-PCM and a vacuum, 3 runs (3 to 21 atoms): 11 to 1,134 s each on 4 vCPUs (AMD EPYC).", "def2-TZVPD single points in PySCF, in four functionals in SMD water, and in ωB97M-V also in C-PCM and a vacuum, 13 runs (24 to 34 atoms): 516 to 1,535 s each on 8 vCPUs (AMD EPYC, Intel Xeon).", "vibrations by B3LYP-D4 in C-PCM water, in PySCF, 2 runs (31 to 34 atoms): 766 to 2,051 s each on 32 vCPUs (AMD EPYC).", "vibrations by B3LYP-D4 in C-PCM water, in PySCF, 5 runs (24 to 30 atoms): 983 to 2,285 s each on 16 vCPUs (AMD EPYC, Intel Xeon).", "a search of outer waters by a learned potential (OrbMol-v2, with a cheap continuum), 5 runs (60 to 70 atoms): 1,340 to 2,161 s each on 32 vCPUs (AMD EPYC).", "relaxation with outer waters by B3LYP-D4 in C-PCM water, in PySCF, 5 runs (60 to 70 atoms): 861 to 1,816 s each on 32 vCPUs (AMD EPYC, Intel Xeon).", "def2-TZVPD single points in PySCF, in three functionals in SMD water, 4 runs (60 to 67 atoms): 1,191 to 1,901 s each on 32 vCPUs (AMD EPYC).", "def2-TZVPD single points in PySCF, in three functionals in SMD water (70 atoms): 1,278 s on 60 vCPUs (Intel Xeon).", "vibrations with outer waters by B3LYP-D4 in C-PCM water, in PySCF, 9 runs (66 to 70 atoms): 3,155 to 6,152 s each on 32 vCPUs (AMD EPYC, Intel Xeon).", "a search by a learned potential (OrbMol-v2, with a cheap continuum), with single points by B3LYP-D4 in C-PCM water in PySCF (30 atoms): 1,185 s on 16 vCPUs (AMD EPYC).", "relaxation of the likeliest forms by B3LYP-D4 in C-PCM water, in PySCF (21 atoms): 257 s on 8 vCPUs (AMD EPYC)."]}